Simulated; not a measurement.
{"property": "adsorption energy", "adsorbate": "MoOCl4", "adsorbate_name": "tetrachlorooxomolybdenum", "adsorbate_formula": "Cl4MoO", "surface": "bare NiAl(110)", "series": ["Adsorption of compounds of Mo on bare NiAl(110), changing the ligands", "Adsorption of MoOCl4 on bare silicides and aluminides, changing the compound"], "definition": "The energy of the slab with one adsorbate, less those of the relaxed clean slab and the free adsorbate, so that a negative one means binding. It has no zero-point, thermal or spin–orbit term.", "method": "Plane-wave PAW DFT in our DFT code, with a dipole correction and Gaussian smearing of 0.2 eV, extrapolated to none. r²SCAN+rVV10 relaxed the slabs at a cutoff of 570 eV with a shifted 2×2 mesh, and their energies are single points with a Γ-centred 3×3 mesh. rev-vdW-DF2 and vdW-DF2 each relaxed the lowest structure and its references again, with no search of its own (so a looser form may be lower in it) and with the slab scaled to its own lattice, at 510 eV (570 for vdW-DF2). VASP 6.6.1 repeated the main single points at 600 eV, from two starts of the spins and with a free moment. Its slabs had real-space projectors, and each of their starts began with a rough run in RPBE. The free adsorbate is in a box, at Γ with 0.01 eV of smearing. Our DFT code's cutoffs are the middle of a smooth edge, and its single points have its search for lower electronic states. Its runs with the adsorbate are spin-polarised, with a free moment.", "slab": "The slab was cut from the bulk crystal, with 4 atomic layers. The lowest 2 are held at the bulk's places. Its cell has 32 Ni and 32 Al, and one adsorbate on one side, which is 1.08 per nm².", "search": "The learned potential PET-MAD with D3 and another learned potential proposed poses from 208 starts and 48 further moves. DFT took a few steps in 12 trials, and went on to relax 4. The search was for the whole molecule, and didn't look for its reactions, whose products may lie much lower. Starts were put in contact, so a barrier may lie between the gas and a structure here.", "known_errors": "Against 16 measured energies of NH₃ and small organic molecules on Cu, Ag, Au and Pt, r²SCAN+rVV10 failed our check. It missed them by 0.22 eV on average (31% of their mean), always binding too strongly, and changes between like cases by 0.22 eV (42%). The other methods' errors in the energies were 11% in rev-vdW-DF2, 34% in vdW-DF2 and 55% in RPBE (4 cases). None of those adsorbates had Cl or Mo. Against the RPA on its own structures, on Cu, Ru, Mo and TiN, r²SCAN+rVV10 bound molecules more strongly by 0.42 eV on average (44%, in 38 cases), and atoms and radicals by 0.45 eV (12%, in 17). rev-vdW-DF2 did so by 21% and 13%. In 70 random cases, two searches that were at least as thorough as this one differed by over 0.05 eV in five (by up to 1.2 eV, or about 50%), and in a sixth only one of them found a minimum with the molecule whole. So a lower structure is missed in a few per cent or more. In 25 cases, 1.3 to 2 times the area moved the energy by 0.02 eV on average (1%), and 0.19 at most. On ten metallic faces two more held layers moved CO's and O's energies by 0.06 eV on average (2%), and by 0.13 at most.", "adsorption_energy_eV": {"r²SCAN+rVV10": -3.22, "rev-vdW-DF2": -2.88, "vdW-DF2": -2.39, "r²SCAN+rVV10 in VASP": -3.24}, "agreement": "The 3 functionals agree on the sign. They span 0.83 eV, or 26% of r²SCAN+rVV10's value.", "lower_product_from_another_start": {"about": "So in r²SCAN+rVV10 the whole adsorbate is at best metastable. The barrier to this wasn't calculated and may be high, and other products may lie lower.", "spin": "Unlike the main structure, this one was calculated without spin, and wasn't tested for a magnetic state.", "binding": "It is split into Cl3MoO (bonded to the surface's Al and Ni) and Cl (bonded to the surface's Al and Ni). Within the adsorbate 1 Mo–Cl bond opened.", "energy_from_the_same_zero_eV": {"r²SCAN+rVV10": -3.5, "rev-vdW-DF2": -3.2, "vdW-DF2": -2.38}}, "log10_of_the_desorption_rate_per_s": {"about": "Only an estimate, which takes the binding energy for the barrier. Its prefactor of 1e16 per second is assumed, and could be off by two or three powers of ten. Each 0.1 eV of error in the energy is about another, and r²SCAN+rVV10 mostly binds too strongly, so the true rate is probably higher, and may lie outside the range. A reaction may come first.", "150 °C": {"r²SCAN+rVV10": -22, "range_over_the_functionals": [-22, -12]}, "300 °C": {"r²SCAN+rVV10": -12, "range_over_the_functionals": [-12, -5]}}, "in_r²SCAN+rVV10": {"geometry": {"about": "A bond here is a distance within 0.4 Å of the sum of two covalent radii, or 0.3 Å with H.", "binding": "Its Mo is bonded to 1 Ni of the surface; its O is bonded to 1 Al of the surface; 3 of its Cl are each bonded to 1 Al of the surface.", "bonds_to_the_surface": {"adsorbate Mo (which had bonds to 4 Cl and 1 O) to surface Ni": {"ang": [2.61], "bond_index_ICOBI": [0.35]}, "adsorbate O (which had bonds to 1 Mo) to surface Al": {"ang": [1.82], "bond_index_ICOBI": [0.55]}, "adsorbate Cl (which had bonds to 1 Mo) to surface Al": {"ang": [2.25, 2.31, 2.33], "bond_index_ICOBI": [0.59, 0.54, 0.52]}}, "height_of_its_lowest_O_over_the_outermost_Al_and_Ni_ang": 1.97, "its_most_changed_bonds_free_and_adsorbed_ang": {"Mo–Cl": [[2.289, 2.679], [2.289, 2.464], [2.289, 2.456], [2.289, 2.302]], "Mo–O": [[1.651, 1.804]]}, "largest_move_in_the_slab_but_for_H_ang": {"Al": 0.18}, "shortest_distance_to_its_periodic_images_ang": 5.08}, "parts_of_the_energy_eV": {"straining_the_slab": 0.39, "straining_the_adsorbate": 2.91, "between_its_periodic_images_without_the_slab": -0.01, "joining_the_two_in_those_shapes": -6.51}, "rVV10's_term_within_the_whole_eV": -0.61, "bader_charges_e": {"net_on_the_adsorbate's_atoms": -2.06, "at_its_closest_bonds_before_and_after": {"adsorbate Mo (which had bonds to 4 Cl and 1 O)": [2.39, 1.81], "surface Ni": [-1.81, -2.02], "adsorbate O (which had bonds to 1 Mo)": [-0.65, -1.19], "adsorbate Cl (which had bonds to 1 Mo)": [-0.44, -0.77]}}, "dipole_of_the_free_adsorbate_debye": 0.21, "work_function_clean_and_covered_eV": [4.87, 5.73], "d_band_centre_of_the_clean_site_from_the_fermi_level_eV": {"Ni": -1.65}, "moments_muB": {"free_adsorbate": 0.0, "clean_slab": 0.0, "slab_with_the_adsorbate": 1.51, "of_which_on_the_adsorbate_by_hirshfeld": 1.45}, "vibrations": {"about": "Harmonic and unscaled. The slab is fixed but for atoms bonded to the adsorbate (unless 6.5 or more times as heavy as their partner), so some modes are partly the slab's. The zero-point change is with all of it fixed. The adsorbed list has only modes with over 12% of their kinetic energy on the adsorbate, so it may lack the Mo–Ni and Al–Cl stretching against the surface, in which mostly the slab's lighter atom moves. Modes against the surface are rough, and those under 100 cm⁻¹ aren't listed.", "free_per_cm": [1054, 408, 406, 394, 307, 260, 259, 224, 175, 158, 157], "adsorbed_per_cm": [629, 517, 380, 366, 340, 323, 243, 241, 238, 232, 220, 194, 181, 173, 153, 152, 137, 128, 112], "change_of_zero_point_energy_on_adsorption_eV": -0.01}, "structure": {"about": "In Å, from the slab's nearest atom, with z along the outward normal.", "cell_ang": [[11.43, 0.0, 0.0], [-5.715, 8.082, 0.0], [0.0, 0.0, 27.0]], "adsorbate": ["Mo 1.21 1.78 2.19", "O -0.02 0.54 1.73", "Cl 1.49 2.06 4.45", "Cl -0.41 3.64 2.23", "Cl 2.97 0.08 2.27", "Cl 3.08 3.70 2.25"], "nearest_atoms_of_the_slab": ["Al 0.00 0.00 0.00", "Al 2.90 4.07 0.03", "Al 2.91 0.02 -0.04", "Al 0.03 4.04 -0.02", "Ni 1.53 2.07 -0.39", "Ni -1.52 2.03 -0.40", "Ni 4.41 2.04 -0.40", "Al -2.88 -0.02 -0.16", "Al -2.88 4.08 -0.19", "Ni -1.40 -2.01 -0.39", "Ni 1.45 -1.99 -0.39", "Al 5.79 4.08 -0.16", "Ni 4.34 -2.01 -0.40", "Al 5.78 0.00 -0.17", "Ni 1.45 6.05 -0.38"]}}, "as_the_other_functionals_relaxed_it": {"rev-vdW-DF2": {"lattice_longer_by_percent": 0.8, "bond_from_its_Mo_to_Ni_ang": 2.56}, "vdW-DF2": {"lattice_longer_by_percent": 2.8, "binding": "Its O is bonded to 1 Al of the surface; its Mo is bonded to 1 Ni of the surface; 3 of its Cl are each bonded to 1 Al of the surface.", "bond_from_its_O_to_Al_ang": 1.82}}, "orbital_levels_from_the_vacuum_eV": {"about": "An empty level within 1.2 eV of the vacuum is left out.", "r²SCAN+rVV10": {"free_adsorbate": {"highest_filled": -7.88, "lowest_empty": -6.22}}}, "runs_below": "They are those on the slab with its adsorbate, and any that ran out of memory. The references' had like inputs, and are left out with their warnings. The first steps were stopped after six on purpose, which our DFT code can call a failure.", "run_times": ["relaxations with a learned potential, and not DFT (70 atoms): 16 s on one shared H100.", "search for poses with the learned potential PET-MAD-S 1.6.0 and D3 (70 atoms): 608 s on 16 vCPUs (Intel Xeon).", "r²SCAN+rVV10 first steps from several poses in our DFT code, 4 runs (70 atoms): 251 to 809 s each on 8 vCPUs (AMD EPYC, Intel Xeon).", "r²SCAN+rVV10 relaxation in our DFT code, 5 runs (70 atoms): 91 to 382 s each on 8 vCPUs (AMD EPYC, Intel Xeon).", "r²SCAN+rVV10 forces at displaced structures, for vibrations, in our DFT code (70 atoms): 2,313 s on 8 vCPUs (AMD EPYC).", "r²SCAN+rVV10 single point in our DFT code, 2 runs (70 atoms): 559 to 2,402 s each on 16 vCPUs (AMD EPYC, Intel Xeon).", "r²SCAN+rVV10 single point in our DFT code (70 atoms): 292 s on 8 vCPUs (AMD EPYC).", "rev-vdW-DF2 relaxation in our DFT code, 2 runs (70 atoms): 72 to 350 s each on 8 vCPUs (AMD EPYC, Intel Xeon).", "rev-vdW-DF2 single point in our DFT code (70 atoms): 358 s on 16 vCPUs (Intel Xeon).", "vdW-DF2 relaxation in our DFT code, 2 runs (70 atoms): 201 to 507 s each on 8 vCPUs (AMD EPYC).", "vdW-DF2 single point in our DFT code (70 atoms): 1,561 s on 16 vCPUs (Intel Xeon).", "rev-vdW-DF2 single point in our DFT code (70 atoms): 187 s on 8 vCPUs (Intel Xeon).", "vdW-DF2 single point in our DFT code (70 atoms): 210 s on 8 vCPUs (Intel Xeon).", "run in our DFT code that needed more memory: 1,775 s on 8 vCPUs (AMD EPYC).", "r²SCAN+rVV10 forces at displaced structures, for vibrations, in our DFT code (70 atoms): 2,957 s on 16 vCPUs (AMD EPYC)."]}